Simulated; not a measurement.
{"formula": "K3NaCu2F9", "space_group": "P-3m1", "property": "Bader charges", "method": {"name": "r²SCAN, with Bader's analysis of the density", "program": "our DFT code", "known_error": "In our tests on over 100 crystals, our DFT code's and VASP's mean charges of an element differed by 0.01 e in the median, and by about 0.3 e at most, in perchlorates, where our DFT code's match a calculation with all the electrons."}, "notes": ["Sites are numbered by element in the order of the structure's list, and are given only where an element's atoms differ by 0.05 e or more.", "A Bader charge is not an oxidation state: in a salt it's usually smaller, and in an alloy it also counts how the atoms share the space.", "Our own script averages the atoms' charges, and gives any maximum of the density on a bond between two like atoms of a non-metal or metalloid to those atoms.", "The remaining notes are on the crystal's structure and ground state.", "r²SCAN can choose the wrong magnetic order, or give one to a crystal that really has none."], "caution": "The crystal's structure or ground state is in some doubt; see the notes after the results.", "structure": {"cell": {"a": 5.72, "c": 7.068}, "sites": [["K", "1a", 0, 0, 0], ["K", "2d", "1/3", "2/3", 0.3464], ["Na", "1b", 0, 0, 0.5], ["Cu", "2d", "1/3", "2/3", 0.8418], ["F", "3e", 0.5, 0, 0], ["F", "6i", 0.1757, 0.8243, 0.688]], "relaxed_in": "r²SCAN", "starting_structure": "a calculated one from the Alexandria database"}, "values": {"mean_charges_e": {"K": 0.9, "Na": 0.9, "Cu": 1.59, "F": -0.75}, "charges_of_unlike_sites_e": {"F1": -0.74, "F2": -0.76}, "mean_basin_volumes_Å3": {"K": 17.9, "Na": 7.2, "Cu": 7.6, "F": 13.8}}, "ground_state": {"method": "r²SCAN", "program": "our DFT code", "energy_above_hull_meV_per_atom": 21, "magnetic_order": "antiferromagnetic"}, "notes_on_the_results": {"notes": ["The remaining notes are on the crystal's structure and ground state.", "In its magnetic order, a distortion strains the crystal by up to 1.9% and shifts atoms by up to 0.04 Å, which is averaged out in the structure that is given.", "Without a U, the gap in r²SCAN of a compound with moments on an open d shell can be several times too narrow."]}, "run_times": {"this_property": ["Our DFT code, r²SCAN single point with Bader charges (30 atoms, 96 k-points, spin-polarised): 80 s on 16 vCPUs (Intel Xeon)."]}}